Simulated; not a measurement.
{"fragment": "RuCl2(CO)3", "formula": "RuC3O3Cl2", "covered_by": "CH3*, 6 in the cell, or 5.6 a nm²", "face": "RuAl(100)", "about": "Part of a network of reactions for the thermal atomic layer deposition of RuAl on itself. The slab was cut from the crystal at rev-vdW-DF2's lattice (a = 2.993 Å), and is 8.8 Å thick, with its lowest 57% of atoms held and Al outermost. In rev-vdW-DF2 it had the lowest surface energy of 8 endings of 5 low-index faces that aren't polar, each in its smallest cell, at chemical potentials midway between those of the film's equilibria with its two neighbouring solids. In rev-vdW-DF2's tests of this slab with Cl, CO and an adatom, a finer k-mesh than the energies' moved an energy of adsorption by up to 0.02 eV (0.9%), a wider cell (where the site was the same) by 0.02 eV (0.9%), and more held layers by 0.02 eV (1.2%), where the percentages are of those energies' mean size.", "method": "Plane-wave PAW DFT in our DFT code. rev-vdW-DF2 made the structures and vibrations, from starts that learned potentials proposed, and r²SCAN+rVV10, optB88-vdW and RPBE are single points on those structures. optB88-vdW is close kin to rev-vdW-DF2, so their agreement shows little. RPBE has no dispersion, so it binds large fragments too weakly, to the slab and to each other. A star marks what is adsorbed. Energies are electronic, with no zero-point energy unless they say so. PET-MAD ran with D3 dispersion. The slab is Al48Ru36, with its lowest 48 atoms held, in a cell of 1.07 nm² by 27.5 Å, with a dipole correction. Its k-mesh is 2×2 shifted for structures and 3×3 for energies, which are extrapolated from a Gaussian smearing of 0.2 eV. Each energy had a search for lower electronic states. rev-vdW-DF2's also tested for a magnet, and the other methods have spin only where it found one. In a bond or a structure the slab's atoms are marked (s) and the layer's (l), and z is from the slab's highest atom under the layer alone. Atoms count as bonded within 1.22 times the sum of their covalent radii plus 0.1 Å, and hollows of different stacking aren't told apart. Wavenumbers are with the slab held still, so by the reduced mass the stretch of a bond to one of its atoms is too low, by up to about half where that atom is much the lighter. The layer is held still too, so the stretch of a heavy atom's bond to one of its light atoms can be several times too low. The layer's copies are spectators, and whatever the equation names is added to them. Every structure has that same count, which stay whole on the slab but are arranged anew, and its energy is taken against the layer alone, as its own search arranged it, which needn't be the lowest way. What is added can squeeze the spectators into the rest of a small cell, which can cost more than on a wide face at this coverage. Only a metal atom that is added, bare or in a complex, may bond to spectators, and not if one of its ligands is their like. Any other bond to one counts as another species, and so as another step. Whether such a layer would form, or last at a process's temperature, isn't tested here.", "the_layer_alone_in_rev-vdW-DF2": {"copies_by_their_bonds": {"C to 1 Al": 6}}, "known_errors": ["Against 9 binding energies of H, O and small molecules on Ru, Rh and Ir, derived from measurements, the mean absolute error was 0.33 eV (29% of the mean size) in rev-vdW-DF2, 0.49 (43%) in r²SCAN+rVV10, 0.33 (29%) in optB88-vdW and 0.29 (25%) in RPBE. In rev-vdW-DF2, all of them were too strong. RPBE's error is mostly that of NH₃ and two alkanes, which it binds too weakly or not at all. In rev-vdW-DF2, 7 differences between them of over 0.2 eV (0.61 on average) were 25% off, and 100% had the right sign. So rev-vdW-DF2 missed our pass mark (0.2 eV and 25%, with differences under 50% off and 85% right in sign). Trends between faces are barely tested. No measured case had a halogen, a precursor or a large ligand, or was on Mo or a compound.", "In all 26 whole reactions that were checked against tabulated enthalpies (of metal halides, carbonyls and RuO₄), all four methods put the way from the gaseous precursor to the film too far uphill, by a mean 1.6 to 1.9 eV a molecule (47% to 57% of the mean size). Their spread doesn't show this error, and how it's shared among the steps is unknown.", "That check is of clean faces. Among spectators only two values were checked, water's binding among O on Ru and CO's barrier to burning among O on Rh (with 0.44 of a layer, against the measured 0.5), and the mean absolute error was 0.18 eV (20% of the mean size) in rev-vdW-DF2, 0.33 (37%) in r²SCAN+rVV10, 0.18 (21%) in optB88-vdW and 0.27 (30%) in RPBE. These are too few for a pass.", "A lower arrangement may exist. A fragment that is no step's reactant has seldom had such a start.", "Of 161 random states and tops on covered faces, a search twice as long from another seed found one lower by over 0.1 eV for 29 (18%), by 1.12 eV at most, and only a higher one for 25. It found one for 1 of the 2 that had none.", "In 14 random cases with no spin in the narrower cells, VASP's r²SCAN+rVV10 gave the saddles' heights over their two ends within 0.008 eV of this program's on average (1.0% of their mean size), and 0.04 eV at worst."], "search": "The learned potential PET-MAD relaxed 56 starts, and then 40 changes to the lowest. The starts brought the free molecule down onto the layer or into a hole in it, or took its poses from the clean face, so a lower form may lie behind a barrier. Some were set aside, as it broke up (3 starts); a spectator rose out of contact with the slab (1 start). Another learned potential relaxed the lowest again. DFT relaxed 5 of the proposed structures.", "reaction": "RuCl2(CO)3(g) → RuCl2(CO)3*", "its_energy_eV": {"covered": {"rev-vdW-DF2": -2.73, "r²SCAN+rVV10": -2.97, "optB88-vdW": -2.93, "RPBE": -0.44, "range": "2.53 eV, 112% of their mean size (0.24 eV without RPBE)", "signs": "agree"}, "clean": {"rev-vdW-DF2": -4.45, "r²SCAN+rVV10": -4.58, "optB88-vdW": -4.62, "RPBE": -3.24}}, "rise_from_the_clean_face_eV": {"rev-vdW-DF2": 1.72, "r²SCAN+rVV10": 1.6, "optB88-vdW": 1.68, "RPBE": 2.79, "range": "1.19 eV, 61% of their mean size (0.12 eV without RPBE)", "signs": "agree"}, "in_rev-vdW-DF2": {"bonded": "C to 1 Al; O to 1 Al; Cl to 1 Al (×2)", "bonded_on_the_clean_face": "Ru to 1 Al; O to 1 Al; Cl to 1 Al (×2)", "bonds_to_the_slab_Å": {"C2–Al(s)": [2.15], "O3–Al(s)": [2.04], "Cl8–Al(s)": [2.34], "Cl9–Al(s)": [2.34]}, "own_bonds_Å": {"Ru1–C2": 1.93, "C2–O3": 1.24, "Ru1–C4": 1.85, "C4–O5": 1.15, "Ru1–C6": 1.88, "C6–O7": 1.15, "Ru1–Cl8": 2.54, "Ru1–Cl9": 2.46}, "bader_charge_e": -1.79, "bader_charges_e": {"Ru1": 0.83, "C2": 0.31, "O3": -1.27, "C4": 0.97, "O5": -1.09, "C6": 0.98, "O7": -1.08, "Cl8": -0.74, "Cl9": -0.71}, "work_function_eV": {"the_layer_alone": 4.9, "with_it": 5.14}, "to_the_nearest_spectators_Å": ["O3–H(l) 2.41", "C6–H(l) 2.44", "Cl9–H(l) 2.51"], "structure_Å": "Ru1 0.00 0.00 3.01; C2 -1.41 0.13 1.70; O3 -2.53 0.65 1.70; C4 -0.69 1.25 4.19; O5 -1.12 1.99 4.96; C6 -0.82 -1.26 4.14; O7 -1.30 -1.96 4.92; Cl8 1.68 -1.69 2.14; Cl9 1.48 1.71 2.05; Al(s) -0.75 -0.53 -0.24; Al(s) -3.15 1.09 -0.19; Al(s) 1.74 -2.15 -0.16; Al(s) 0.98 1.95 -0.23; H(l) -4.79 0.02 2.25; H(l) -1.53 -2.72 2.33; H(l) -0.57 3.13 2.31"}, "notes": ["RuCl2(CO)3* is bound differently on the clean face (Ru to 1 Al; O to 1 Al; Cl to 1 Al (×2)), so the two faces' values are of unlike states."], "doubts": ["Some of these results are doubtful; see the notes after them."], "notes_on_the_results": {"doubts": ["In rev-vdW-DF2 2 of 5 starts of RuCl2(CO)3* on the clean face didn't stay as they were. The lowest of those became Ru(CO)3* + 2 Cl*, 1.53 eV below the given state, which may be short-lived.", "On PET-MAD 28 of 112 starts of RuCl2(CO)3* on the clean face broke up, so it may split as it lands. Its state is only the lowest that stayed whole."]}, "run_times": ["a search for a fragment's layers with the learned potential PET-MAD (140 atoms): 3,608 s on 16 vCPUs (AMD EPYC).", "anneals by molecular dynamics, and relaxations with a learned potential, and not DFT (108 atoms): 121 s on one shared H100.", "relaxations with a learned potential, and not DFT, 2 runs (108 to 117 atoms): 1 to 2 s each on one shared H100.", "rev-vdW-DF2 relaxation of a slab in our DFT code, 10 runs (108 to 117 atoms): 53 to 601 s each on 16 vCPUs (AMD EPYC, Intel Xeon).", "rev-vdW-DF2 single point on a slab in our DFT code, with a search for lower electronic states, 7 runs (108 to 117 atoms): 43 to 1,111 s each on 16 vCPUs (AMD EPYC, Intel Xeon).", "a search for a fragment's poses with the learned potential PET-MAD (93 atoms): 1,838 s on 16 vCPUs (Intel Xeon).", "a search for a fragment's poses among spectators with the learned potential PET-MAD (117 atoms): 1,878 s on 16 vCPUs (Intel Xeon).", "r²SCAN+rVV10 single point on a slab in our DFT code, with a search for lower electronic states, 3 runs (108 to 117 atoms): 190 to 253 s each on 16 vCPUs (AMD EPYC, Intel Xeon).", "optB88-vdW single point on a slab in our DFT code, with a search for lower electronic states, 3 runs (108 to 117 atoms): 43 to 120 s each on 16 vCPUs (AMD EPYC, Intel Xeon).", "RPBE single point on a slab in our DFT code, with a search for lower electronic states, 3 runs (108 to 117 atoms): 32 to 40 s each on 16 vCPUs (AMD EPYC).", "rev-vdW-DF2 force constants of an adsorbate by finite differences in our DFT code, 2 runs (117 atoms): 675 to 797 s each on 16 vCPUs (Intel Xeon).", "rev-vdW-DF2 relaxation with a molecule's height held in our DFT code, with the learned potential PET-MAD choosing the steps (117 atoms): 329 s on 16 vCPUs (AMD EPYC).", "rev-vdW-DF2 single point on a slab in our DFT code, with a search for lower electronic states (117 atoms): 203 s on 32 vCPUs (AMD EPYC).", "r²SCAN+rVV10 single point on a slab in our DFT code, with a search for lower electronic states (117 atoms): 211 s on 32 vCPUs (AMD EPYC).", "optB88-vdW single point on a slab in our DFT code, with a search for lower electronic states (117 atoms): 290 s on 32 vCPUs (Intel Xeon).", "RPBE single point on a slab in our DFT code, with a search for lower electronic states (117 atoms): 140 s on 32 vCPUs (AMD EPYC)."]}